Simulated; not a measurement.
{"formula": "Sr2Ca6Ir", "space_group": "Fm-3m", "property": "electron–phonon coupling and superconductivity", "method": {"name": "Harmonic phonons and their coupling to the electrons by linear response in r²SCAN, without spin–orbit coupling, and then the isotropic Eliashberg equations, with an assumed μ* of 0.13, the conventional value (arXiv:cond-mat/9604124), which we take at the phonons' root mean square energy", "program": "dft", "known_error": "In our tests on 39 superconductors it gave 0.3 to 5.5 times the measured transition temperature, and typically 1.3 times, on 20 its λ was typically 1.5 times the value inferred from experiment, and a few metals that hardly superconduct, or don't, got transitions of up to 12 K."}, "notes": ["The mesh of phonons stands for a supercell 16 Å wide. The electrons' smearing of 0.4 eV, with which the phonons were calculated, can hide a weak charge-density wave. For the sums over the Fermi surface, the phonons and their coupling were interpolated onto a much denser mesh.", "Spin–orbit coupling is left out, which may matter with Ir.", "A transition temperature of zero means that none was found down to 0.1 K."], "caution": "The crystal's structure or ground state is in some doubt; see the notes after the results.", "values": {"electron_phonon_coupling_lambda": 0.15, "lambda_by_the_element_that_moves": {"Sr": 0.04, "Ca": 0.08, "Ir": 0.03}, "three_lowest_branches_share_of_lambda_percent": 22, "most_strongly_coupled_share_of_the_zone_that_gives_half_of_lambda_percent": 45, "superconducting_temperature_K": 0.0, "superconducting_temperature_at_other_mu_star_K": {"0.10": 0, "0.16": 0}, "superconducting_temperature_anisotropic_K": 0.0, "sommerfeld_coefficient_with_phonon_enhancement_mJ_per_K2_per_mol_of_formula_units": 21, "states_of_both_spins_at_fermi_level_per_eV_per_atom": 0.86, "plasma_energy_eV": 2.5, "root_mean_square_fermi_speed_1e6_m_per_s": 0.34, "coupling_weighted_logarithmic_mean_phonon_energy_meV": 9.9, "coupling_weighted_root_mean_square_phonon_energy_meV": 14, "lambda_times_mean_square_phonon_energy_meV2": 28, "phonon_energy_below_which_half_of_lambda_lies_meV": 8.9, "highest_phonon_energy_meV": 26}, "structure": {"cell": {"a": 11.437}, "sites": [["Sr", "8c", 0.25, 0.25, 0.25], ["Ca", "24e", 0.2421, 0, 0], ["Ir", "4a", 0, 0, 0]], "relaxed_in": "r²SCAN", "starting_structure": "a calculated one from the Alexandria database"}, "ground_state": {"method": "r²SCAN", "program": "dft", "energy_above_hull_meV_per_atom": 17, "magnetic_order": "none", "kind_of_order_is_decided_in_this_method": false}, "notes_on_the_results": {"notes": ["With an eighth of the points on the mesh for the Fermi surface, λ comes out within 1%. The density of states on the mesh for the Fermi surface is 3% below the converged one, so λ is probably about as much too low. The figure that is given for the states at the Fermi level is the converged one, and not the mesh's. The phonons' own mesh wasn't refined.", "The remaining notes are on the crystal's structure and ground state.", "The magnetic order is undecided, since the runs disagree on how the lowest states rank."]}, "run_times": {"this_property": ["r²SCAN single point (9 atoms, 3×3×3 k-mesh): 7 s on 4 vCPUs (Intel Xeon).", "r²SCAN relaxation (9 atoms, 5×5×5 k-mesh, 3 steps): 16 s on 4 vCPUs (Intel Xeon).", "r²SCAN relaxation (9 atoms, 6×6×6 k-mesh, 3 steps): 6 s on 16 vCPUs (Intel Xeon).", "r²SCAN DFPT electron–phonon coupling with its ground state, Boltzmann resistivity and Eliashberg equations (9 atoms, 4×4×4 k-mesh, 2×2×2 q-mesh, 12×12×12 fine k- and q-mesh): 17 min on 16 vCPUs (Intel Xeon).", "Together these used 4.5 vCPU-hours."]}}